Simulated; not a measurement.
{"formula": "WS2", "space_group": "P-6m2", "property": "doping limits", "method": {"name": "r²SCAN+rVV10 supercells of the charged native defects, at one k-point, corrected for their size, and set against HSE06's band edges", "program": "VASP 6.6.1, with our DFT code for the band edges and the permittivity, and pydefect 0.10.1 for the correction", "known_error": "Where two crystals' limits differed by 0.75 eV or more, the one with the lower value had reached the higher measured carrier density in 26 of 26 p-type pairs, mostly against three oxides, and 36 of 47 n-type ones, and in wide gaps the limits can be too hopeful by 0.7 eV or more."}, "notes": ["The limits are from vacancies of W and S; interstitial W and S; the antisites S on W and W on S. Net charges are in brackets, with any spin. With its electrons paired, each is taken at its usual charges, or, if it has none, at growing charges of both signs, up to one that is too great for it, and beyond 4 only as far as its ions' full charges lead. Unpaired electrons are tried where one of those states has a level for them. A listed state needn't be the defect's stable one anywhere in the gap, and at a high charge may include carriers that the host traps beside it. The supercell has 81 atoms, and its images lie 9.5 Å apart. There, at one mean-value k-point, away from Γ, VASP relaxed 71 defect structures with PBEsol, and then, with r²SCAN+rVV10, each defect's best at each charge that it held. A relaxation stops, often at its first step in the second functional, once it is predicted to gain under 4 meV more in the first or 8 meV in the second, and that gain is counted. One that runs out of steps may have up to 50 meV left. The size correction (after Kumagai and Oba) uses a static permittivity of 4.8 to 12.9 by axis.", "A limit is the Fermi level at which the first of these native defects costs nothing, and says nothing of whether a dopant dissolves or is shallow.", "The remaining notes are on the crystal's structure and ground state.", "The gap in r²SCAN+rVV10 is typically 20 to 30% too narrow, by our tests."], "values": {"host_band_gap_eV": 1.68, "p_type_limit_above_valence_band_eV": -2.97, "n_type_limit_below_conduction_band_eV": -0.74, "growth_for_these_limits": "the best for each doping"}, "structure": {"cell": {"a": 3.169, "c": 19.319}, "sites": [["W", "1a", 0, 0, 0], ["W", "2h", "1/3", "2/3", 0.3233], ["S", "2g", 0, 0, 0.2424], ["S", "2g", 0, 0, 0.4042], ["S", "2h", "1/3", "2/3", 0.0809]], "relaxed_in": "r²SCAN+rVV10", "starting_structure": "a calculated one from the Alexandria database"}, "ground_state": {"method": "r²SCAN+rVV10", "program": "our DFT code", "energy_above_hull_meV_per_atom": 8, "magnetic_order": "none"}, "notes_on_the_results": {"notes": ["Aligned by the mean electrostatic potential, HSE06's valence-band top lies 0.23 eV below r²SCAN+rVV10's, and its conduction-band bottom 0.21 eV above r²SCAN+rVV10's, whose gap is 1.24 eV with the supercell's settings. These values leave out spin–orbit coupling, which narrows the ground state's gap by 0.07 eV. The chemical potentials are bounded by the crystal's competing phases, calculated in our DFT code with r²SCAN+rVV10 at 0 K. Any lower form of its own formula is ignored.", "p-type limit: −2.97 eV, counted from the valence-band top into the gap, and so inside the band. Only with the Fermi level there would interstitial W (2+, spin 1) cost nothing. This is in the growth that favours p-type doping most, with chemical potentials, counted from the elements at 0 K, of −2.72 eV for W and 0.00 eV for S, in equilibrium with elemental S.", "In that growth, with the Fermi level at the valence-band top, the formation energies, in the order in which the donors would pin it, are 5.94 eV for interstitial W (2+, spin 1), 8.29 eV for W on S (2+), 6.71 eV for interstitial W (+, spin 1/2) and 8.54 eV for W on S (+, spin 1/2). Interstitial W (2+, spin 1) has 6 S at 2.48 Å.", "n-type limit: −0.74 eV, counted from the conduction-band bottom into the gap, and so inside the band. Only with the Fermi level there would the S vacancy (2−) and the W vacancy (4−) cost nothing. This is in the growth that favours n-type doping most, with chemical potentials, counted from the elements at 0 K, of −0.45 eV for W and −1.14 eV for S.", "In that growth, with the Fermi level at the conduction-band bottom, the formation energies, in the order in which the acceptors would pin it, are 1.47 eV for the S vacancy (2−), 2.95 eV for the W vacancy (4−), 3.71 eV for the W vacancy (3−, spin 1/2), 2.53 eV for interstitial S (2−), 1.78 eV for the S vacancy (−, spin 1/2), 5.76 eV for S on W (2−), 6.52 eV for W on S (2−), 3.47 eV for interstitial S (−, spin 1/2), 5.52 eV for W on S (−, spin 3/2) and 6.20 eV for S on W (−, spin 1/2). Where a defect costs more at a greater charge, by these energies it never takes that charge with the Fermi level in the gap. For a lower form of W on S (2−) there is only a rough estimate from PBEsol, by which it would pin the Fermi level later. Around the S vacancy (2−), its 3 nearest W (at first 2.41 Å away) move by under 0.05 Å on average.", "The S vacancy (2+), the S vacancy (+), interstitial W (4+), interstitial W (3+), S on W (2+), S on W (+), W on S (4+) and W on S (3+) are left out, since each doesn't hold that charge here, and takes electrons from the valence band or from distant atoms. S on W (4−), S on W (3−), W on S (4−) and W on S (3−) are left out, since each doesn't hold that charge here, and gives electrons to the conduction band or to distant atoms. Whether a defect holds a charge was tested only in PBEsol or r²SCAN, so a state that is left out might be held with the Fermi level between r²SCAN's band edge and HSE06's. Both limits lie beyond r²SCAN's own band edges, so such a state could pin the Fermi level sooner. A hole or an electron in a wide orbital that is made of a band's own states is taken to move with that band's edge from r²SCAN to HSE06. The formation energies above include that change, which is 0.84 eV for W on S (2−). Far inside a band, a charge state that wasn't calculated can form first. So may one that the defect doesn't hold at the band's edge. Such a limit can therefore be too hopeful, by up to about 1 eV.", "The remaining notes are on the crystal's structure and ground state.", "The crystal lies 8 meV per atom above another structure of this formula, a measured one (COD 9012191) in space group P6_3/mmc."]}, "run_times": {"this_property": ["Our DFT code, r²SCAN single point, 2 runs (9 atoms): 6 s (98 k-points) and 12 s (288 k-points) on 4 vCPUs (AMD EPYC).", "Our DFT code, r²SCAN single point with band energies, 3 runs (9 atoms, 98 k-points): from 6 s (bands at 8 k-points) to 14 s (bands at 67 k-points) on 4 vCPUs (AMD EPYC), summing to 29 s.", "Our DFT code, HSE06 single point with band energies (9 atoms, 162 k-points, bands at 2 k-points): 59 s on 16 vCPUs (Intel Xeon).", "Our DFT code, r²SCAN single point with band energies (9 atoms, 162 k-points, bands at 4 k-points): 9 s on 4 vCPUs (Intel Xeon).", "Our DFT code, r²SCAN DFPT Γ-point phonons, permittivity and Born charges with their ground state (9 atoms, 162 k-points, further k-points of its own for the field's response): 32 s on 16 vCPUs (Intel Xeon).", "pydefect, finite-size charge corrections, 87 runs: 2 to 4 s each on 4 vCPUs, summing to 3.3 min.", "Its runs, timed or not, include those on the perfect crystal, and any on an element, but not those behind its hull of competing phases."]}}